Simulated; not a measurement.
{"case": "Pt in place of Al at the interface of Al(001) on Si(001)", "method": "The results below are calculated by density functional theory, and not measured. Each follows the name of its functional. The learned potential PET-MAD relaxed 119 starting structures. From its lowest and undistorted sites, r²SCAN in our DFT code (PAW, 500 eV, Gaussian smearing of 0.1 eV) relaxed 15 to 0.02 eV/Å on a shifted 3×3 k-mesh, and gave the listed sites' values on 6×6. The slab has a dipole correction. Its two ends are held, at the distance that PET-MAD's relaxation or else the clean cell gave, unless r²SCAN's stress across it was over 0.3 GPa and so reset that. HSE06, also in our DFT code, ran on the whole cell at r²SCAN's structures. Its value is its difference from r²SCAN on 4×4, added to r²SCAN's. Taking that on 3×3 instead moves the energies and shifts that are given by up to 0.04 eV. For 2 of HSE06's sites our DFT code warned that a state with a gap or unpaired electrons might lie lower, which wasn't pursued. Band edges are the bulk crystal's in the same functional, placed in the cell by the potential at its atoms. For the lower density, only each region's lowest site, and any undistorted rival of a distorted one, were relaxed again by r²SCAN in a wider cell, with spin where they had it and values on 2×2. The meshes leave a change of under about 0.03 eV between the densities unresolved. A site has spin only where a moment is given. Nothing has spin–orbit coupling.", "check_against_measurements": "This method failed its check against measurements: r²SCAN missed 14 segregation and partition energies at silicides and germanides by 0.46 eV (root mean square), against 0.28 eV for guessing zero, though nearly all of those rest on one study each and about half weren't at equilibrium. Its shifts at the lowest site missed 22 measured changes in the effective barrier, mostly at unknown densities of dopant, by 0.26 eV, against 0.29 eV for guessing no change, and had the right sign for only 11 of the 15 that were 0.1 eV or more. No measurement tested the segregation energy from the semiconductor's interior, which site is lowest, the barriers themselves, or any value in HSE06 or at the lower density.", "numerical_checks": "In 24 cases at contacts, r²SCAN single points in VASP came within 0.08 eV of our DFT code's for one segregation energy each and any shift, and a finer k-mesh moved those by up to 0.04 eV. A longer search found no lower site for that energy but for a form of Se in Si that only a dense sheet can take. A slab thinner by a fifth moved four dopants' energies at one contact by up to 0.07 eV from the semiconductor's interior and 0.13 eV from the metal's.", "limits": "This is one ordered interface at 0 K, with one dopant atom in each cell. It has no steps, dislocations, vacancies, clusters or second phases, which can dominate a real sample, and nothing tests whether so much of the dopant would dissolve.", "interface": "Calculated figures here are r²SCAN's, unless another method is named. Al (fcc, space group Fm-3m, with a = 3.99 Å before straining) is laid with its (001) face on Si(001), and its [1 0 0] direction along the semiconductor's [1 1 0]. The semiconductor has r²SCAN's own lattice, and the contact is strained to fit it, by −3.6% both along that direction and across it. That leaves it under a mean compression of 4.2 GPa, which a relaxed film lacks. That stress raises a dopant's energy inside the contact by about 0.13 eV for each 5 Å³ that it adds, and does the opposite for one that shrinks the crystal. This orientation was picked because it fits a small cell, and needn't be the one in which a real film grows. The Si ends in a plane of 4 Si. The next plane has 4 Al, and the one over it 8 Al. The bonds from the semiconductor to the contact, up to 1.2 times the sum of the covalent radii, are 8 Si–Al of 2.47 Å. The slab has 28 Å of the semiconductor under 14 Å of the contact. The contact's far face is held on the strained crystal's sites, and is bare. Hydrogen closes every bond of the semiconductor's far face. The learned potential PET-MAD searched over where the contact begins and how the two lie, with single atoms of Al added or removed, and r²SCAN relaxed 10 of its lowest structures. The lowest of those was taken. Short anneals with that potential then found no lower arrangement of the same atoms. The search may have missed a lower structure, and kept only abrupt ones, so any mixing or further reaction of the two crystals is left out. The structure wasn't compared with a measured one.", "definitions": "The segregation energy is that of the cell with Pt on the lowest site found at the interface, less that with it on the lowest found in one side's interior, both in place of Al. It is negative where the dopant prefers the interface, which reaches from about 2.8 Å under the boundary to 3.8 Å over it. The boundary is the height at which Si, below, meets Al. The energies in sites count from that lowest site at the interface. Every cell is neutral and has one dopant, so in an interior too the dopants form a sheet. Its carriers can pass to the other side, 1 to 2 nm away, so that reference isn't a bulk crystal's at a set Fermi level. The shift is the doped cell's barrier for electrons less the clean cell's, from the electrostatic potential at the deep atoms of each side, so that it includes any band bending in the first 1 to 2 nm. The barrier for holes changes by as much the other way. A barrier lies between the Fermi level and a band edge of bulk Si, and is negative where the Fermi level is in that band. Pt was also tried in place of Si or as an interstitial, with DFT only where the potential put that near the lowest. Sites that replace different atoms are compared at the chemical potentials that the crystals Si and Al set.", "warnings": ["Some of these results are doubtful; see the notes after them."], "dopant_density_in_1e14_per_cm2": 1.69, "segregation_energy_eV": {"from the interior of Al": {"r2SCAN": -0.41, "HSE06": -0.39}}, "electron_barrier_shift_eV": {"r2SCAN": -0.02, "HSE06": -0.02}, "lowest_site_at_the_interface": {"relaxed_in": "r2SCAN", "place": "the second atomic layer of Al", "sort": "in place of Al", "height_over_the_boundary_A": 2.8, "neighbours": "10 Al at 2.61 to 2.74 Å", "replaces_atom": 90}, "barriers_eV": {"r2SCAN": {"clean": {"for electrons": 0.63, "for holes": 0.15}, "doped": {"for electrons": 0.61, "for holes": 0.17}}, "HSE06": {"clean": {"for electrons": 0.87, "for holes": 0.28}, "doped": {"for electrons": 0.85, "for holes": 0.3}}}, "at_a_lower_density_in_r2SCAN": {"dopant_density_in_1e14_per_cm2": 0.42, "segregation_energy_eV": {"from the interior of Al": -0.4}, "electron_barrier_shift_eV": 0.0, "neighbours_at_the_interface": "10 Al at 2.64 to 2.72 Å"}, "over_all_sorts_of_site_in_r2SCAN": {"lowest_sort": {"at the interface": "in place of Al", "inside Si": "in place of Si", "inside Al": "in place of Al"}, "segregation_energy_eV": {"from the interior of Si": -2.74, "from the interior of Al": -0.41}, "electron_barrier_shift_eV": -0.02}, "sites": [{"relaxed_in": "r2SCAN", "place": "the interior of Si", "sort": "in place of Si", "height_over_the_boundary_A": -15.7, "neighbours": "4 Si at 2.35 Å", "replaces_atom": 43, "counts_as_the_interface": false, "energy_eV": {"r2SCAN": 2.74}, "raises_the_upper_ends_levels_against_the_lowers_by_eV": {"r2SCAN": 0.36}}, {"relaxed_in": "r2SCAN", "place": "the first atomic layer of Al", "sort": "in place of Al", "height_over_the_boundary_A": 1.1, "neighbours": "2 Si at 2.41 Å and 5 Al at 2.48 to 2.73 Å", "replaces_atom": 87, "moved_off_that_site_A": 0.5, "largest_move_of_another_atom_A": 0.8, "counts_as_the_interface": true, "energy_eV": {"r2SCAN": 0.3}, "electron_barrier_shift_eV": {"r2SCAN": 0.03}}, {"relaxed_in": "r2SCAN", "place": "the first atomic layer of Al", "sort": "in place of Al", "height_over_the_boundary_A": 1.1, "neighbours": "2 Si at 2.41 Å and 4 Al at 2.48 to 2.52 Å", "replaces_atom": 87, "counts_as_the_interface": true, "energy_eV": {"r2SCAN": 0.27}, "electron_barrier_shift_eV": {"r2SCAN": 0.02}}, {"relaxed_in": "r2SCAN", "place": "the second atomic layer of Al", "sort": "in place of Al", "height_over_the_boundary_A": 2.8, "neighbours": "10 Al at 2.61 to 2.74 Å", "replaces_atom": 90, "counts_as_the_interface": true, "energy_eV": {"r2SCAN": 0.0, "HSE06": 0.0}, "electron_barrier_shift_eV": {"r2SCAN": -0.02, "HSE06": -0.02}}, {"relaxed_in": "r2SCAN", "place": "the second atomic layer of Al", "sort": "in place of Al", "height_over_the_boundary_A": 3.0, "neighbours": "10 Al at 2.63 to 2.75 Å", "replaces_atom": 88, "counts_as_the_interface": true, "energy_eV": {"r2SCAN": 0.33}, "electron_barrier_shift_eV": {"r2SCAN": -0.03}}, {"relaxed_in": "r2SCAN", "place": "the interior of Al", "sort": "in place of Al", "height_over_the_boundary_A": 6.9, "neighbours": "12 Al at 2.67 to 2.86 Å", "replaces_atom": 122, "counts_as_the_interface": false, "energy_eV": {"r2SCAN": 0.41, "HSE06": 0.39}}, {"relaxed_in": "r2SCAN", "place": "the interior of Al", "sort": "in place of Al", "height_over_the_boundary_A": 7.0, "neighbours": "12 Al at 2.68 to 2.95 Å", "replaces_atom": 117, "counts_as_the_interface": false, "energy_eV": {"r2SCAN": 0.55}}], "change_in_an_electrons_potential_energy": {"about": "In r²SCAN, with the dopant on that lowest site: the median over the other atoms in slices of 4 Å, against the deep atoms of Si.", "height_over_the_boundary_A": [-29, -25, -21, -18, -15, -11, -6, -2, 2, 6, 10, 14], "eV": [0.0, 0.0, 0.0, 0.0, 0.0, 0.0, 0.0, -0.01, 0.04, -0.01, 0.02, 0.02]}, "structures": {"about": "Cartesian positions in Å, both relaxed in r²SCAN. The doped one has the lowest site at the interface, and began from PET-MAD's relaxed structure. Atoms count from 1.", "cell": [[7.6993, 0.0, 0.0], [0.0, 7.6993, 0.0], [0.0, 0.0, 58.7949]], "boundary_z": 37.15, "held_atoms": [1, 2, 9, 10, 17, 18, 25, 26, 33, 34, 35, 36, 37, 38, 39, 40, 120, 121, 125, 126, 130, 131, 135, 136, 140, 141, 145, 146, 150, 151, 155, 156], "clean": ["Si 3.554 3.855 7.652", "Si 3.903 5.779 8.937", "Si 5.823 1.931 10.297", "Si 5.786 3.855 11.657", "Si 0.012 0.006 13.018", "Si 0.014 1.931 14.380", "Si 1.939 5.780 15.741", "Si 1.939 0.006 17.103", "Si 3.555 0.004 7.651", "Si 3.902 1.929 8.937", "Si 5.823 5.780 10.297", "Si 5.786 0.006 11.657", "Si 0.012 3.856 13.018", "Si 0.014 5.780 14.379", "Si 1.939 1.931 15.741", "Si 1.939 3.855 17.103", "Si 7.404 3.855 7.652", "Si 0.053 5.780 8.937", "Si 1.974 1.931 10.297", "Si 1.937 3.856 11.657", "Si 3.861 0.006 13.018", "Si 3.864 1.931 14.380", "Si 5.789 5.780 15.741", "Si 5.788 0.006 17.103", "Si 7.404 0.006 7.652", "Si 0.053 1.931 8.937", "Si 1.973 5.780 10.297", "Si 1.936 0.006 11.657", "Si 3.861 3.856 13.018", "Si 3.864 5.780 14.380", "Si 5.789 1.931 15.741", "Si 5.788 3.856 17.103", "H 2.081 3.857 7.451", "H 4.120 3.857 6.278", "H 2.081 0.005 7.449", "H 4.121 0.006 6.278", "H 0.270 3.855 6.278", "H 5.930 3.857 7.451", "H 5.930 0.009 7.452", "H 0.269 0.007 6.278", "Si 3.864 3.855 18.464", "Si 3.864 5.780 19.826", "Si 5.788 1.931 21.188", "Si 5.788 3.856 22.549", "Si 0.014 0.006 23.911", "Si 0.014 1.931 25.272", "Si 1.939 5.780 26.633", "Si 1.939 0.006 27.994", "Si 3.863 3.856 29.355", "Si 3.864 0.006 18.464", "Si 3.864 1.931 19.826", "Si 5.788 5.781 21.188", "Si 5.788 0.006 22.549", "Si 0.014 3.856 23.911", "Si 0.014 5.781 25.272", "Si 1.939 1.931 26.633", "Si 1.939 3.856 27.994", "Si 3.863 0.006 29.355", "Si 0.014 3.856 18.464", "Si 0.014 5.780 19.826", "Si 1.939 1.931 21.188", "Si 1.939 3.856 22.549", "Si 3.863 0.006 23.911", "Si 3.863 1.931 25.272", "Si 5.788 5.780 26.633", "Si 5.788 0.006 27.994", "Si 0.014 3.856 29.355", "Si 0.014 0.006 18.464", "Si 0.014 1.931 19.826", "Si 1.939 5.780 21.188", "Si 1.939 0.006 22.549", "Si 3.863 3.856 23.911", "Si 3.863 5.781 25.272", "Si 5.788 1.931 26.633", "Si 5.788 3.856 27.994", "Si 0.014 0.006 29.355", "Si 3.863 5.781 30.716", "Si 5.788 1.931 32.077", "Si 5.788 3.856 33.435", "Si 0.014 0.006 34.800", "Si 0.014 1.931 36.151", "Si 3.863 1.931 30.716", "Si 5.788 5.781 32.077", "Si 5.788 0.006 33.435", "Si 0.014 3.856 34.800", "Si 0.014 5.781 36.151", "Al 5.788 1.931 37.675", "Al 3.863 1.932 39.678", "Al 1.939 1.932 41.800", "Al 1.939 0.007 39.633", "Al 0.014 0.007 41.748", "Al 5.788 5.781 37.675", "Al 3.863 5.781 39.678", "Al 1.939 5.781 41.800", "Al 1.938 3.856 39.633", "Al 0.014 3.856 41.748", "Si 0.014 5.780 30.716", "Si 1.939 1.931 32.077", "Si 1.939 3.856 33.435", "Si 3.863 0.006 34.800", "Si 3.863 1.931 36.151", "Si 0.014 1.931 30.716", "Si 1.939 5.781 32.077", "Si 1.939 0.006 33.435", "Si 3.863 3.856 34.800", "Si 3.863 5.781 36.151", "Al 1.938 1.931 37.675", "Al 0.014 1.931 39.678", "Al 5.788 1.932 41.800", "Al 5.788 0.007 39.633", "Al 3.863 0.007 41.748", "Al 1.938 5.781 37.675", "Al 0.014 5.781 39.678", "Al 5.788 5.781 41.800", "Al 5.788 3.856 39.633", "Al 3.863 3.856 41.748", "Al 3.863 1.932 43.918", "Al 1.938 1.932 45.996", "Al 0.014 1.932 48.090", "Al 5.788 1.932 50.223", "Al 3.859 1.932 52.295", "Al 1.939 0.007 43.880", "Al 0.014 0.007 45.993", "Al 5.788 0.007 48.079", "Al 3.863 0.007 50.223", "Al 1.935 0.007 52.295", "Al 3.863 5.781 43.918", "Al 1.938 5.781 45.996", "Al 0.014 5.781 48.090", "Al 5.788 5.782 50.223", "Al 3.859 5.782 52.295", "Al 1.939 3.857 43.880", "Al 0.014 3.857 45.993", "Al 5.788 3.857 48.079", "Al 3.863 3.857 50.223", "Al 1.935 3.857 52.295", "Al 0.014 1.932 43.918", "Al 5.788 1.932 45.996", "Al 3.863 1.932 48.090", "Al 1.938 1.932 50.223", "Al 0.010 1.932 52.295", "Al 5.788 0.007 43.880", "Al 3.863 0.007 45.993", "Al 1.939 0.007 48.079", "Al 0.013 0.007 50.223", "Al 5.784 0.007 52.295", "Al 0.014 5.781 43.918", "Al 5.788 5.781 45.996", "Al 3.863 5.781 48.090", "Al 1.938 5.782 50.223", "Al 0.010 5.782 52.295", "Al 5.788 3.857 43.880", "Al 3.863 3.857 45.993", "Al 1.939 3.857 48.079", "Al 0.013 3.857 50.223", "Al 5.784 3.857 52.295"], "doped": ["Si 3.554 3.855 7.748", "Si 3.903 5.779 9.034", "Si 5.822 1.929 10.397", "Si 5.786 3.854 11.760", "Si 0.012 0.004 13.124", "Si 0.014 1.928 14.489", "Si 1.939 5.778 15.853", "Si 1.939 0.003 17.218", "Si 3.555 0.004 7.748", "Si 3.902 1.929 9.033", "Si 5.823 5.779 10.397", "Si 5.787 0.005 11.760", "Si 0.012 3.853 13.124", "Si 0.014 5.778 14.489", "Si 1.939 1.928 15.853", "Si 1.939 3.853 17.217", "Si 7.404 3.855 7.748", "Si 0.053 5.780 9.033", "Si 1.973 1.930 10.397", "Si 1.937 3.854 11.760", "Si 3.862 0.004 13.124", "Si 3.864 1.928 14.488", "Si 5.789 5.778 15.853", "Si 5.789 0.003 17.218", "Si 7.404 0.006 7.749", "Si 0.053 1.931 9.034", "Si 1.973 5.779 10.397", "Si 1.937 0.005 11.760", "Si 3.861 3.854 13.124", "Si 3.864 5.778 14.488", "Si 5.789 1.928 15.853", "Si 5.789 3.853 17.217", "H 2.081 3.857 7.547", "H 4.120 3.857 6.375", "H 2.081 0.005 7.546", "H 4.121 0.006 6.375", "H 0.270 3.855 6.375", "H 5.930 3.857 7.547", "H 5.930 0.009 7.548", "H 0.269 0.007 6.375", "Si 3.864 3.853 18.581", "Si 3.863 5.777 19.946", "Si 5.788 1.928 21.311", "Si 5.788 3.853 22.677", "Si 0.013 0.003 24.038", "Si 0.014 1.926 25.404", "Si 1.937 5.781 26.768", "Si 1.938 0.003 28.139", "Si 3.860 3.853 29.487", "Si 3.864 0.003 18.582", "Si 3.863 1.928 19.947", "Si 5.788 5.777 21.311", "Si 5.788 0.003 22.675", "Si 0.014 3.853 24.041", "Si 0.014 5.779 25.404", "Si 1.938 1.925 26.768", "Si 1.937 3.853 28.125", "Si 3.867 0.003 29.500", "Si 0.014 3.853 18.582", "Si 0.014 5.777 19.947", "Si 1.939 1.928 21.311", "Si 1.939 3.853 22.676", "Si 3.864 0.003 24.039", "Si 3.863 1.927 25.405", "Si 5.789 5.778 26.768", "Si 5.789 0.003 28.134", "Si 0.016 3.853 29.492", "Si 0.014 0.003 18.583", "Si 0.014 1.928 19.947", "Si 1.939 5.777 21.311", "Si 1.939 0.003 22.676", "Si 3.863 3.853 24.042", "Si 3.863 5.779 25.405", "Si 5.789 1.927 26.768", "Si 5.789 3.852 28.130", "Si 0.011 0.003 29.504", "Si 3.864 5.771 30.856", "Si 5.785 1.948 32.224", "Si 5.785 3.854 33.623", "Si -0.006 0.003 34.914", "Si 0.029 1.904 36.292", "Si 3.864 1.934 30.856", "Si 5.786 5.761 32.224", "Si 5.783 0.004 33.545", "Si 0.033 3.852 34.974", "Si 0.027 5.801 36.290", "Al 5.797 1.891 37.785", "Al 3.817 1.866 39.700", "Al 1.940 1.914 41.816", "Pt 1.942 0.007 39.855", "Al 0.014 0.007 41.793", "Al 5.798 5.819 37.785", "Al 3.817 5.846 39.697", "Al 1.942 5.800 41.817", "Al 1.935 3.855 39.511", "Al 0.070 3.857 41.684", "Si 0.014 5.771 30.862", "Si 1.942 1.930 32.223", "Si 1.942 3.853 33.588", "Si 3.880 0.003 34.930", "Si 3.850 1.906 36.311", "Si 0.014 1.934 30.862", "Si 1.942 5.775 32.222", "Si 1.942 0.002 33.579", "Si 3.845 3.854 34.987", "Si 3.848 5.800 36.313", "Al 1.931 1.615 37.792", "Al 0.062 1.866 39.718", "Al 5.789 1.944 41.802", "Al 5.791 0.006 39.738", "Al 3.867 0.008 41.784", "Al 1.926 6.102 37.791", "Al 0.061 5.845 39.721", "Al 5.787 5.770 41.802", "Al 5.789 3.856 39.691", "Al 3.808 3.856 41.675", "Al 3.867 1.932 43.903", "Al 1.939 1.935 46.001", "Al 0.015 1.932 48.086", "Al 5.788 1.932 50.223", "Al 3.859 1.932 52.295", "Al 1.941 0.008 43.922", "Al 0.021 0.008 45.992", "Al 5.789 0.007 48.073", "Al 3.863 0.007 50.223", "Al 1.935 0.007 52.295", "Al 3.868 5.783 43.903", "Al 1.939 5.779 46.001", "Al 0.015 5.782 48.087", "Al 5.788 5.782 50.223", "Al 3.859 5.782 52.295", "Al 1.939 3.858 43.909", "Al 0.007 3.857 45.986", "Al 5.788 3.857 48.092", "Al 3.863 3.857 50.223", "Al 1.935 3.857 52.295", "Al 0.011 1.932 43.905", "Al 5.788 1.933 46.003", "Al 3.863 1.932 48.088", "Al 1.938 1.932 50.223", "Al 0.010 1.932 52.295", "Al 5.789 0.009 43.922", "Al 3.857 0.007 45.992", "Al 1.939 0.008 48.077", "Al 0.013 0.007 50.223", "Al 5.784 0.007 52.295", "Al 0.011 5.784 43.904", "Al 5.789 5.781 46.004", "Al 3.863 5.782 48.087", "Al 1.938 5.782 50.223", "Al 0.010 5.782 52.295", "Al 5.788 3.858 43.870", "Al 3.870 3.857 45.987", "Al 1.939 3.857 48.075", "Al 0.013 3.857 50.223", "Al 5.784 3.857 52.295"]}, "notes_on_the_results": {"warnings": ["In r²SCAN the fit leaves Al under a mean pressure of 4.2 GPa, which can move a misfitting dopant's energy there by tenths of an eV from a relaxed film's."]}, "run_times": ["r²SCAN relaxation in our DFT code, 24 runs (156 to 157 atoms): 67 to 483 s each on 16 vCPUs (AMD EPYC, Intel Xeon).", "search of the dopant's sites with the learned potential PET-MAD (156 atoms): 476 s on 16 vCPUs (AMD EPYC).", "r²SCAN single point in our DFT code, 17 runs (1 to 156 atoms): 3 to 260 s each on 16 vCPUs (AMD EPYC).", "r²SCAN single point in our DFT code, 4 runs (156 to 624 atoms): 280 to 1,102 s each on 32 vCPUs (AMD EPYC).", "HSE06 single point in our DFT code, 5 runs (156 atoms): 133 to 239 s each on 32 vCPUs (AMD EPYC).", "HSE06 single point in our DFT code (156 atoms): 255 s on 16 vCPUs (AMD EPYC).", "r²SCAN relaxation in our DFT code, 7 runs (624 atoms): 295 to 688 s each on 60 vCPUs (Intel Xeon).", "r²SCAN band edges of a bulk crystal in our DFT code, 2 runs (2 atoms): 5 s each on 16 vCPUs (AMD EPYC).", "HSE06 band edges of a bulk crystal in our DFT code (2 atoms): 7 s on 16 vCPUs (AMD EPYC)."]}